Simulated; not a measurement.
{"formula": "InAlCr2O6", "space_group": "R3", "property": "magnetic ground state among collinear orders", "method": {"name": "r²SCAN+U (U = 1 eV on Cr)", "program": "dft", "known_error": "On oxides and halides with a U in our tests, it told rightly whether a magnet has a net moment or is an antiferromagnet in 158 of 184, missed measured ordered moments by 0.3 μB on average, and gave an order to 10 of 11 that really have none. Its competing phases and elements may have used one too. Put on one zero, their energies agreed within 0.13 meV per atom in nine of ten, but about one magnetic run in fifty ended in another state."}, "notes": ["The moments are spins alone, and a site's is that within a sphere whose radius is about 0.4 of its atom's shortest bond.", "A label such as Cr1 counts that element's sites, in the structure's order.", "In our tests on oxides, the gap in r²SCAN with a U missed measured ones by 0.5 eV on average, and was about as often too wide as too narrow."], "caution": "Some of these results are doubtful; see the notes after them.", "structure": {"cell": {"a": 5.071, "c": 13.647}, "sites": [["In", "3a", 0, 0, 0], ["Al", "3a", 0, 0, 0.4881], ["Cr", "3a", 0, 0, 0.2864], ["Cr", "3a", 0, 0, 0.7921], ["O", "9b", 0.0179, 0.3449, 0.5491], ["O", "9b", 0.0269, 0.7285, 0.3906]], "relaxed_in": "r²SCAN+U (U = 1 eV on Cr)", "starting_structure": "a calculated one from the Alexandria database"}, "values": {"magnetic_order": "ferromagnetic", "kind_of_order_is_decided_in_this_method": true, "net_moment_μB_per_formula_unit": 6.0, "magnetisation_T": 0.69, "site_moments_μB": {"Cr1": 2.49, "Cr2": 2.44}, "list_of_orders": [{"order": "parallel spins", "energy_meV_per_magnetic_atom": 0}, {"order": "spins opposed in 1/6 of the Cr1–Cr2 pairs at 3.66 Å and 1/6 at 3.76 Å", "energy_meV_per_magnetic_atom": 2.7}, {"order": "spins opposed in 1/3 of the Cr1–Cr2 pairs at 3.66 Å and 1/3 at 3.76 Å", "energy_meV_per_magnetic_atom": 5.3}, {"order": "spins opposed in none of the Cr1–Cr2 pairs at 3.66 Å and all at 3.76 Å", "energy_meV_per_magnetic_atom": 6.4}, {"order": "spins opposed in all of the Cr1–Cr2 pairs at 3.66 Å and none at 3.76 Å", "energy_meV_per_magnetic_atom": 10.3}]}, "ground_state": {"method": "r²SCAN+U", "program": "dft", "energy_above_hull_meV_per_atom": 54}, "notes_on_the_results": {"notes": ["By their coarse meshes of k-points, the list's energies can be several meV off.", "This is the lowest state found from ten collinear starts. The list's distances and energies, per Cr, are from rougher runs with fewer k-points, on the structure relaxed from parallel spins. With the full k-points, and relaxed only where that promised a gain, the best other state of short period lies 5.3 meV per Cr higher. An order that turns over less often, as with two layers up and two down, lies closer to parallel spins, at +2.7 meV per Cr with the full k-points, but isn't counted as the best other state. The list leaves out further states, from +8.1 up."]}}